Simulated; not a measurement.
{"formula": "Ba(OH)Br·2H2O", "space_group": "P4/nmm", "property": "band gap", "method": {"name": "HSE06, without phonons or spin–orbit coupling, but for the values that name the coupling", "program": "dft"}, "structure": {"origin_choice": 2, "cell": {"a": 4.551, "c": 11.561}, "sites": [["Ba", "2c", 0.25, 0.25, 0.1933], ["O", "2c", 0.25, 0.25, 0.5614], ["O", "4f", 0.75, 0.25, 0.331], ["H", "2c", 0.25, 0.25, 0.4783], ["H", "8i", 0.25, 0.5707, 0.6178], ["Br", "2c", 0.25, 0.25, 0.9015]], "relaxed_in": "r²SCAN+rVV10", "starting_structure": "a measured one, of the deuterated compound, from the Crystallography Open Database"}, "values": {"band_gap_eV": 6.32, "gap_type": "direct", "valence_top_at": "Γ", "conduction_bottom_at": "Γ", "least_direct_gap_eV": 6.32, "band_gap_with_spin_orbit_eV": 6.26}, "ground_state": {"method": "r²SCAN+rVV10", "program": "dft", "energy_above_hull_meV_per_atom": 0, "band_gap_eV": 5.42, "magnetic_order": "none"}, "notes_on_the_results": {"notes": ["The gap with spin–orbit coupling is HSE06's, less the 0.06 eV that the coupling takes from the gap in r²SCAN on this structure."], "on_the_method": {"known_error": "In our tests on 19 crystals other than halides to which it gave over 6 eV, HSE06 missed the measured gap, mostly an edge of absorption, by 0.65 eV on average, and was usually too narrow."}}, "run_times": {"this_property": ["HSE06 single point with band energies (20 atoms, 32 k-points, bands at 1 k-point): 17 s on 16 vCPUs (AMD EPYC).", "r²SCAN single point, 2 runs (20 atoms): 8 s (36 k-points) and 11 s (192 k-points) on 4 vCPUs (AMD EPYC).", "r²SCAN single point with band energies, 2 runs (20 atoms, 36 k-points): 9 s (bands at 16 k-points) and 11 s (bands at 40 k-points) on 4 vCPUs (AMD EPYC).", "r²SCAN+SOC single point with band energies (20 atoms, 36 k-points, with a search for the band edges over many further k-points): 9 s on 16 vCPUs (AMD EPYC).", "Together these used 9.5 vCPU-minutes.", "Of these, the runs added for a study of the band edges with spin–orbit coupling (methods run: r²SCAN, r²SCAN+SOC) used 5.0 vCPU-minutes.", "A calculation may also rest on runs that weren't added for it."]}}